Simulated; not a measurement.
{"formula": "Sc4FeIn3", "space_group": "P4/mmm", "property": "orbital make-up of the electronic states", "method": {"name": "r²SCAN, with Löwdin's projections of the states", "program": "our DFT code", "known_error": "In our tests on 61 crystals, our DFT code and VASP agreed within 0.05 eV on a centre and 1 point on a share nine times in ten, but another choice of orbitals often changes a share by 10 to 60% of itself, and typically moves a centre by 0.1 eV, or by 0.3 for an early metal's d and 0.7 for a metal's p."}, "notes": ["Our DFT code projects the states on free atoms' orbitals, made orthogonal by Löwdin's method, and our own script averages over energy, so counts and shares are approximate.", "A shell's centre is the mean energy of the middle 80% of its filled states, over all its element's atoms, and its marks are the means around their 10% and 90% points. Its count includes its share of the bonds, so a formally empty shell has one too.", "Energies are from the Fermi level, and states are counted down to −12 eV, or −17 for Sc 3d, In 5s and In 5p. A shell may have gaps between its marks, so its centre is a mean and needn't be a level. Weight in a distant band can pull a mark far out, and the centre too.", "Densities of states are of both spins, and are converged to about 5%, except beside narrow peaks and in dips. Those at the Fermi level are averaged over about 0.1 eV, so beside a steep edge they take in its tail.", "The rest of the states lies in shells that aren't named, such as most elements' outer s, or in no orbital, as between the atoms. Most metals' empty p shells aren't projected on, so their neighbours' counts and shares take in part of that weight.", "The d shell of Sc is wide enough to take in part of the neighbours' states, so its weight in the filled states and at the Fermi level can be too high.", "These states are calculated without spin–orbit coupling, which would split In 5p.", "The remaining notes are on the crystal's structure and ground state.", "r²SCAN puts the magnetic metals Cr, Fe and Co too low in energy beside many of their compounds, so one that has been made can seem unstable, most of all where that element is among its competing phases.", "r²SCAN can give a metal moments that are too large, or that the real one lacks, and can choose the wrong order."], "values": {"filled_shells": {"Sc 3d": {"electrons_per_atom": 1.9, "centre_eV": -1.52, "lower_mark_eV": -4.2, "upper_mark_eV": -0.3}, "Fe 3d": {"electrons_per_atom": 6.8, "centre_eV": -1.85, "lower_mark_eV": -3.0, "upper_mark_eV": -0.4}, "In 5s": {"electrons_per_atom": 1.2, "centre_eV": -5.95, "lower_mark_eV": -8.0, "upper_mark_eV": -2.9}, "In 5p": {"electrons_per_atom": 2.5, "centre_eV": -2.54, "lower_mark_eV": -6.2, "upper_mark_eV": -0.7}}, "states_at_the_fermi_level_per_eV_per_atom": 0.55, "mean_states_per_eV_per_atom_in_ranges_from_the_fermi_level": {"−1.5 to 0 eV": 0.79, "−0.3 to 0 eV": 0.58, "0 to 0.3 eV": 0.6, "0 to 1.5 eV": 0.75}, "shares_at_the_fermi_level_percent": {"Sc 3d": 55, "Fe 3d": 23, "In 5p": 13, "In 5s": 1, "the rest": 7}, "states_at_the_fermi_level_per_eV_per_atom_of_its_element": {"Sc 3d": 0.61, "Fe 3d": 1.0, "In 5s": 0.021, "In 5p": 0.19}}, "structure": {"cell": {"a": 3.276, "c": 15.566}, "sites": [["Sc", "2g", 0, 0, 0.0977], ["Sc", "2g", 0, 0, 0.3654], ["Fe", "1c", 0.5, 0.5, 0], ["In", "1d", 0.5, 0.5, 0.5], ["In", "2h", 0.5, 0.5, 0.2321]], "relaxed_in": "r²SCAN", "starting_structure": "a calculated one from the Alexandria database"}, "ground_state": {"method": "r²SCAN", "program": "our DFT code", "energy_above_hull_meV_per_atom": 42, "magnetic_order": "antiferromagnetic"}, "notes_on_the_results": {"notes": ["Within 1.5 eV of the Fermi level the density of states, per eV and atom and averaged over about 0.1 eV, is highest (1.03) at the upper end of that range. Within 1.5 eV of the Fermi level it is lowest (0.54) at −0.05 eV."]}, "run_times": {"this_property": ["Our DFT code, r²SCAN single point with density of states (16 atoms, 363 k-points, 1,200-point k-mesh for the density of states, spin-polarised): 55 s on 16 vCPUs (AMD EPYC)."]}}